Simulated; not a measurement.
{"formula": "ScInCrF6", "space_group": "C2", "property": "orbital make-up of the electronic states", "method": {"name": "r²SCAN+U (U = 1 eV on Cr), with Löwdin's projections of the states", "program": "our DFT code", "known_error": "In our tests on eleven compounds of Cr to Ni, VASP's U, which acts on other orbitals than our DFT code's, gave the d states 1 to 9 points more of the valence edge, in one made the lowest empty state another band's, and moved the d states' centre up by up to 0.4 eV and the anion's p down by up to 0.6 in the five where those were compared, while another choice of orbitals often changes a share by 10 to 60% of itself."}, "notes": ["Our DFT code projects the states on free atoms' orbitals, made orthogonal by Löwdin's method, and our own script averages over energy, so counts and shares are approximate.", "A shell's centre is the mean energy of the middle 80% of its filled states, over all its element's atoms, and its marks are the means around their 10% and 90% points. Its count includes its share of the bonds, so a formally empty shell has one too.", "What a shell has below the lowest energy that is counted, as in the 2s bands of N, O and F, is left out, so its count can be short.", "Energies are from the valence-band top, and states are counted down to −12 eV, or −17 for In 5s. A shell may have gaps between its marks, so its centre is a mean and needn't be a level. Weight in a distant band can pull a mark far out, and the centre too.", "The U lowers the filled states of the shell that it acts on and raises the empty ones, so these figures depend on its size.", "The shares of the highest filled and the lowest empty state are means over any states that are degenerate with them. Those within 0.3 eV can differ, since a flatter band nearby can outweigh that state.", "The rest of the states lies in shells that aren't named, such as most elements' outer s, or in no orbital, as between the atoms. Most metals' empty p shells aren't projected on, so their neighbours' counts and shares take in part of that weight.", "The d shell of Sc is wide enough to take in part of the neighbours' states, so its weight in the filled states can be too high.", "These states are calculated without spin–orbit coupling, which would split In 5p.", "The remaining notes are on the crystal's structure and ground state.", "In our tests on five chlorides and bromides, the gap in r²SCAN with a U was up to 1.5 eV too narrow. We have tested no fluoride, whose gap may be several eV too narrow.", "r²SCAN+U can choose the wrong magnetic order, or give one to a crystal that really has none."], "caution": "The crystal's structure or ground state is in some doubt; see the notes after the results.", "values": {"filled_shells": {"Sc 3d": {"electrons_per_atom": 1.0, "centre_eV": -6.35, "lower_mark_eV": -7.0, "upper_mark_eV": -4.8}, "In 5s": {"electrons_per_atom": 1.9, "centre_eV": -2.22, "lower_mark_eV": -6.4, "upper_mark_eV": -1.5}, "In 5p": {"electrons_per_atom": 0.3, "centre_eV": -5.68, "lower_mark_eV": -6.8, "upper_mark_eV": -2.5}, "Cr 3d": {"electrons_per_atom": 4.3, "centre_eV": -1.49, "lower_mark_eV": -6.3, "upper_mark_eV": 0.0}, "F 2p": {"electrons_per_atom": 5.6, "centre_eV": -5.76, "lower_mark_eV": -6.8, "upper_mark_eV": -4.9}}, "shares_within_0.3_eV_of_the_valence_band_top_percent": {"Cr 3d": 81, "F 2p": 11, "In 5s": 1, "In 5p": 1, "the rest": 6}, "shares_within_0.3_eV_of_the_conduction_band_bottom_percent": {"Cr 3d": 69, "Sc 3d": 11, "F 2p": 10, "In 5p": 4, "the rest": 6}, "shares_of_the_highest_filled_state_percent": {"Cr 3d": 79, "F 2p": 11, "In 5s": 3, "the rest": 6}, "shares_of_the_lowest_empty_state_percent": {"Cr 3d": 62, "In 5p": 12, "Sc 3d": 10, "F 2p": 8, "the rest": 8}, "other_spins_edge_below_the_valence_band_top_eV": 1.51, "other_spins_edge_above_the_conduction_band_bottom_eV": 0.49, "top_and_bottom_have_opposite_spins": false}, "structure": {"cell": {"a": 5.813, "b": 9.477, "c": 5.778, "beta": 91.19}, "sites": [["Sc", "2a", 0, 0, 0], ["In", "2b", 0, 0.6815, 0.5], ["Cr", "2a", 0, 0.3354, 0], ["F", "4c", 0.1276, 0.1732, 0.1802], ["F", "4c", 0.1447, 0.8662, 0.2223], ["F", "4c", 0.1945, 0.4795, 0.1631]], "relaxed_in": "r²SCAN+U (U = 1 eV on Cr)", "starting_structure": "a calculated one from the Alexandria database"}, "ground_state": {"method": "r²SCAN+U", "program": "our DFT code", "energy_above_hull_meV_per_atom": 119, "magnetic_order": "ferromagnetic", "kind_of_order_is_decided_in_this_method": false}, "notes_on_the_results": {"notes": ["The remaining notes are on the crystal's structure and ground state.", "The magnetic order is undecided, since the lowest states are too close to rank with confidence.", "The electrons with a U may settle in several states, and this is the lowest that a search found in this cell."]}, "run_times": {"this_property": ["Our DFT code, r²SCAN+U single point with density of states (9 atoms, 5×5×5 k-mesh, 1,210-point k-mesh for the density of states, spin-polarised): 64 s on 16 vCPUs (AMD EPYC)."]}}